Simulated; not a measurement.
{"formula": "Ca3HfTa3N8", "space_group": "R-3m", "property": "plasma frequency and Fermi velocity", "method": {"name": "r²SCAN", "program": "The DFT code and BoltzTraP2 26.3.1", "known_error": "In our tests on 28 metals, its plasma frequencies missed the measured ones by 13% in the median and were mostly too high, most of all in the magnets Fe and FeSn, at 1.7 and 2.6 times the measured."}, "notes": ["BoltzTraP2 interpolated the bands from 146 irreducible k-points. The sums over the Fermi surface are at 300 K, without spin–orbit coupling. The plasma frequency is Drude's, unscreened. All electrons are taken to have one mean free path λ, which isn't calculated. Correlations that make electrons heavier are left out."], "structure": {"cell": {"a": 6.303, "c": 16.808}, "sites": [["Ca", "9d", 0.5, 0, 0.5], ["Hf", "3a", 0, 0, 0], ["Ta", "9e", 0.5, 0, 0], ["N", "6c", 0, 0, 0.2624], ["N", "18h", 0.1633, 0.8367, 0.6001]], "relaxed_in": "r²SCAN", "starting_structure": "a calculated one from the Alexandria database"}, "values": {"plasma_frequency_eV": 3.15, "rms_fermi_velocity_1e5_m_per_s": 5.74, "resistivity_times_mean_free_path_1e-16_ohm_m2": 28.5, "lowest_plasma_frequency_eV": 2.89, "highest_plasma_frequency_eV": 3.27, "resistivity_times_mean_free_path_along_best_axis_1e-16_ohm_m2": 26.9, "resistivity_times_mean_free_path_along_worst_axis_1e-16_ohm_m2": 32.3}, "ground_state": {"method": "r²SCAN", "program": "dft", "energy_above_hull_meV_per_atom": 58, "magnetic_order": "none"}, "notes_on_the_results": {"notes": ["The plasma frequency is 3.27 eV in the ab plane and 2.89 along c, with a root mean square of 3.15. On their own k-mesh, these sums have 0.15 states per eV and atom at the Fermi level.", "The resistivity times λ is 26.9 × 10⁻¹⁶ Ω m² in the ab plane and 32.3 along c, with a harmonic mean of 28.5."]}, "run_times": {"this_property": ["r²SCAN single point with band energies, 3 runs (15 atoms, 320 k-points): from 10 s (bands at 49 k-points) to 25 s (bands at 320 k-points) on 16 vCPUs (AMD EPYC), summing to 53 s.", "BoltzTraP2, band interpolation and Boltzmann transport, 2 runs (15 atoms, 3 bands): 4 s (49 irreducible k-points) and 4 s (146 irreducible k-points) on 4 vCPUs (AMD EPYC).", "Together these used 15 vCPU-minutes."]}}